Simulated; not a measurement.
{"formula": "SrIrIO6", "space_group": "P312", "property": "refractive index and optical absorption", "method": {"name": "r²SCAN by independent particles, moved to HSE06's gap, without excitons, local fields, phonons or spin–orbit coupling", "program": "dft", "known_error": "In our tests on 54 crystals with direct gaps over 1.2 eV, it missed the refractive index measured below the gap by 3% on average, while Abbe numbers were about a quarter too high, and absorption near the edge was often only half the measured."}, "notes": ["If p, d or f levels of Ir and I form a band edge, spin–orbit coupling mixes them, which can brighten a weak or forbidden transition, though not one that parity forbids.", "The onsets share the error of HSE06's gap. We have no test on such crystals, and in our tests on nine compounds of Pd, Pt or Ir without moments, none an oxide, fluoride or chloride, HSE06 missed the measured gap by 0.3 eV on average, either way.", "The remaining notes are on the crystal's structure and ground state.", "In our tests on compounds of Rh, Ir, Pd, Pt or Au with oxygen or a halogen, the gap in r²SCAN was typically 30 to 50% narrower than HSE06's, which may itself be too wide.", "With spin–orbit coupling a gap in r²SCAN is usually too narrow, so it needn't be nearer the real one than the gap without."], "caution": "Some of these results are doubtful; see the notes after them.", "values": {"refractive_index_at_long_wavelengths": 2.29, "electronic_permittivity": 5.23, "refractive_index_at_589_nm": 2.66, "refractive_index_at_589_nm_by_polarisation": {"across c": 2.94, "along c": 1.98}, "birefringence_at_long_wavelengths": 0.515, "birefringence_at_589_nm": 0.961, "abbe_number": null, "onset_of_direct_absorption_at_1_per_μm_eV": 2.58, "onset_above_band_gap_eV": 0.32, "onset_of_direct_absorption_at_10_per_μm_eV": 2.63, "direct_absorption_at_589_nm_per_μm": 0, "efficiency_of_an_ideal_solar_cell_0.5_μm_thick_by_direct_absorption_percent": 9.2}, "structure": {"cell": {"a": 5.273, "c": 5.343}, "sites": [["Sr", "1a", 0, 0, 0], ["Ir", "1d", "1/3", "2/3", 0.5], ["I", "1f", "2/3", "1/3", 0.5], ["O", "6l", 0.3724, 0.011, 0.6993]], "relaxed_in": "r²SCAN", "starting_structure": "a calculated one from the Alexandria database"}, "ground_state": {"method": "r²SCAN", "program": "dft", "energy_above_hull_meV_per_atom": 65, "magnetic_order": "none"}, "notes_on_the_results": {"notes": ["Every transition is moved up by 0.97 eV, which makes the least direct gap 2.58 eV, as in HSE06. The band gap in HSE06 is 2.27 eV, and without phonons nothing is absorbed between the two.", "The transition across r²SCAN's least direct gap, at Γ, is weak: its Kane energy 2|p|²/m is 0.13 eV, as a mean over polarisations (0.19 across c and 0.00 along c). That is summed over the 2 transitions within about 0.03 eV of the lowest. The first transition at that point whose mean Kane energy is 1 eV or more lies 2.68 eV higher. But absorption is strong just above that gap, so the transition across the least direct gap doesn't describe the edge.", "The polarisations' onsets lie close together: their spread, from where one reaches 1 per μm to where all do, is 0.03 eV.", "Up to 10 eV, the mean ε₂, smoothed by 0.1 eV, has 6 peaks, of which the lowest in energy and the most prominent are 14 at 2.8 eV, 0.78 at 4.7 eV, 4.8 at 7.4 eV and 4.6 at 8.7 eV.", "The mean index rises by 1.0404 from 656 to 486 nm, for an Abbe number of 1.6, which doesn't count, since the crystal absorbs at or near those wavelengths.", "Sunlight (AM1.5G) offers 9.5 mA/cm² above the band gap of 2.27 eV, of which a film 500 nm thick on a mirror, with no reflection at its front, absorbs 5.2 by direct transitions. With only the radiative loss of a perfect absorber with that gap, a film's efficiency would be 9.2%. With so indirect a gap a real film also absorbs with a phonon's help, as silicon does, and could be far more efficient.", "Spin–orbit coupling, which is left out, narrows the least direct gap by 0.42 eV, and may move the onsets by as much. A solar cell's efficiency could be far from this one."]}, "run_times": {"this_property": ["HSE06 single point with band energies (9 atoms, 5×5×5 k-mesh, bands at 5 k-points): 63 s on 16 vCPUs (Intel Xeon).", "r²SCAN single point with independent-particle optics (9 atoms, 150 k-points, 75-point k-mesh for the optics, 78 bands, k·p interpolation between the k-points): 36 s on 4 vCPUs (Intel Xeon).", "r²SCAN single point with independent-particle optics (9 atoms, 150 k-points, 1 k-point for the optics, 24 empty bands): 19 s on 4 vCPUs (Intel Xeon).", "Together these used 20 vCPU-minutes."]}}